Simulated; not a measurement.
{"formula": "V3Ru4Ga", "space_group": "Pmmm", "property": "magnetic moments under pressure", "method": {"name": "r²SCAN, from cells of slightly less and more volume with the shape and atoms relaxed, at 0 K", "program": "dft", "known_error": "In our tests of r²SCAN on three strongly magnetic metals, the net moment's fall with pressure was within 12% of the measured one in two of them, but three times too small in YFe₂, and in 29 crystals whose d ln m/d ln V was 1 or more, another meta-GGA found no magnetic order in half, and typically differed by a factor of two in the rest."}, "notes": ["The remaining notes are on the crystal's structure and ground state.", "r²SCAN can give a metal moments that are too large, or that the real one lacks, and can choose the wrong order."], "structure": {"cell": {"a": 3, "b": 4.212, "c": 8.469}, "sites": [["V", "1a", 0, 0, 0], ["V", "2r", 0, 0.5, 0.252], ["Ru", "1f", 0.5, 0.5, 0], ["Ru", "1h", 0.5, 0.5, 0.5], ["Ru", "2s", 0.5, 0, 0.2455], ["Ga", "1c", 0, 0, 0.5]], "relaxed_in": "r²SCAN", "starting_structure": "a calculated one from the Alexandria database"}, "values": {"log_moment_slope_with_log_volume": 5.14, "hydrostatic_bulk_modulus_GPa": 251}, "ground_state": {"method": "r²SCAN", "program": "dft", "energy_above_hull_meV_per_atom": 42, "magnetic_order": "ferromagnetic"}, "notes_on_the_results": {"notes": ["With 2% less and more volume (steps of 0.02 in ln V), and the shape and atoms relaxed, in the same magnetic order, the pressure changes by +5.28 and −4.76 GPa, which is a bulk modulus of 251 GPa. Each 1% of volume changes a by 0.35%, b by 0.33% and c by 0.32%.", "The integral of the spin density's size, which is 0.31 μB per atom, changes by −9.55% when squeezed and by +11.00% when stretched, so d ln m/d ln V is 5.14. The net moment changes by −0.087 and +0.101 μB per formula unit."]}, "run_times": {"this_property": ["r²SCAN relaxation in a fixed cell, 6 runs (8 atoms, 800 k-points, spin-polarised): from 14 s (1 step) to 62 s (3 steps) on 16 vCPUs, summing to 2.6 min."]}}